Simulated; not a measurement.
{"formula": "CoNi", "space_group": "P-6m2", "property": "magnetic moments under pressure", "method": {"name": "r²SCAN, from cells of slightly less and more volume with the shape and atoms relaxed, at 0 K", "program": "dft", "known_error": "In our tests of r²SCAN on three strongly magnetic metals, the net moment's fall with pressure was within 12% of the measured one in two of them, but three times too small in YFe₂, and in 29 crystals whose d ln m/d ln V was 1 or more, another meta-GGA found no magnetic order in half, and typically differed by a factor of two in the rest."}, "notes": ["The remaining notes are on the crystal's structure and ground state.", "r²SCAN puts the magnetic metals Cr, Fe and Co too low in energy beside many of their compounds, so one that has been made can seem unstable, most of all where that element is among its competing phases.", "r²SCAN can give a metal moments that are too large, or that the real one lacks, and can choose the wrong order."], "structure": {"cell": {"a": 2.462, "c": 4.032}, "sites": [["Co", "1a", 0, 0, 0], ["Ni", "1d", "1/3", "2/3", 0.5]], "relaxed_in": "r²SCAN", "starting_structure": "a calculated one from the Alexandria database"}, "values": {"log_moment_slope_with_log_volume": 0.42, "hydrostatic_bulk_modulus_GPa": 227}, "ground_state": {"method": "r²SCAN", "program": "dft", "energy_above_hull_meV_per_atom": 31, "magnetic_order": "ferromagnetic"}, "notes_on_the_results": {"notes": ["With 2% less and more volume (steps of 0.02 in ln V), and the shape and atoms relaxed, in the same magnetic order, the pressure changes by +4.75 and −4.32 GPa, which is a bulk modulus of 227 GPa. Each 1% of volume changes a by 0.32% and c by 0.36%.", "The integral of the spin density's size, which is 1.53 μB per atom, changes by −0.84% when squeezed and by +0.83% when stretched, so d ln m/d ln V is 0.42. The net moment changes by −0.014 and +0.014 μB per formula unit.", "The remaining notes are on the crystal's structure and ground state.", "The crystal lies 31 meV per atom above another structure of this formula, one from our own calculations in space group Pmma."]}, "run_times": {"this_property": ["r²SCAN relaxation in a fixed cell, 5 runs (2 atoms, 12,393 k-points, spin-polarised, 1 step): 10 to 23 s each on 16 vCPUs (Intel Xeon), summing to 85 s."]}}